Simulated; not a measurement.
{"formula": "MgMoO4", "space_group": "C2/m", "property": "point defect", "of": {"defect": "Cl on O's site", "site": ["O", "8j", 0.1419, 0.3555, 0.6084]}, "method": {"name": "HSE06 supercell at one k-point, with the atoms held where r²SCAN left them after a search in PBEsol, and corrected for its size", "program": "VASP 6.6.1, with our DFT code for the band gap and the permittivities, and pydefect 0.10.1 for the correction", "known_error": "Twenty donors' levels were 0.13 eV from measured ones on average, but the eight deeper than 0.1 eV were 0.3 off and the worst 1.2."}, "notes": ["Charges from +1 to −1 were calculated, in a supercell of 96 atoms whose images lie 10.6 Å apart. There, at one mean-value k-point, away from Γ, VASP relaxed eleven defect structures with PBEsol, and then, with r²SCAN, the best at each charge that the defect held. A relaxation stops, often at its first step in the second functional, once it is predicted to gain under 4 meV more in the first or 8 meV in the second, and that gain is counted. One that runs out of steps may have up to 50 meV left. The size correction (after Kumagai and Oba) uses a static permittivity of 6.8 to 7.3 by axis. Of three sites it is on the one that is lowest at a charge of +1, by 1.07 and 1.70 eV in PBEsol. Its other charges were started only there, and on another site its levels may differ. Of the five sites that O has, only three were calculated.", "Only the nearest neighbours are listed, so longer bonds may be left out.", "The remaining notes are on the crystal's structure and ground state.", "In a wide-gap oxide of Ti, V, Nb, Ta, Mo or W, the gap in r²SCAN is typically 0 to 15% below the measured edge of absorption, by our tests."], "caution": "Some of these results are doubtful; see the notes after them.", "structure": {"cell": {"a": 10.289, "b": 9.276, "c": 7.042, "beta": 107.12}, "sites": [["Mg", "4g", 0, 0.1793, 0], ["Mg", "4i", 0.201, 0, 0.3579], ["Mo", "4h", 0, 0.2496, 0.5], ["Mo", "4i", 0.2697, 0, 0.905], ["O", "4i", 0.1407, 0, 0.0392], ["O", "4i", 0.1995, 0, 0.6453], ["O", "8j", 0.0417, 0.1527, 0.3037], ["O", "8j", 0.1343, 0.3441, 0.0282], ["O", "8j", 0.1419, 0.3555, 0.6084]], "relaxed_in": "r²SCAN", "starting_structure": "a measured one from the Crystallography Open Database"}, "values": {"host_band_gap_eV": 5.2, "stable_charges": [1, 0, -1], "transition_levels": [{"charges": "+1/0", "above_valence_band_eV": 3.25, "below_conduction_band_eV": 1.95}, {"charges": "0/-1", "above_valence_band_eV": 4.84, "below_conduction_band_eV": 0.36}]}, "ground_state": {"method": "r²SCAN", "program": "our DFT code", "energy_above_hull_meV_per_atom": 0, "magnetic_order": "none"}, "notes_on_the_results": {"notes": ["VASP then ran HSE06 on three of the defect's structures and on the perfect cell, with the atoms held. Those are the states that were stable in r²SCAN or might become so, and the hybrid hasn't tested any other charge. The valence-band top is the perfect cell's highest level, moved by r²SCAN's step from its k-point to the true top, and the gap of 5.2 eV is HSE06's by our DFT code.", "As the Fermi level rises through the gap, the defect's charge goes from +1 to 0, then −1. (+1/0) lies 3.25 eV above the valence-band top and 1.95 eV below the conduction-band bottom. (0/−1) lies 4.84 eV above the valence-band top and 0.36 eV below the conduction-band bottom.", "Counting from the valence-band top, the study from r²SCAN's energies, in the same gap, has (+1/0) at 3.34 eV; (0/−1) at 4.65 eV.", "At a charge of +1, it has 1 Mo at 2.30 Å and 1 Mg at 2.44 Å, where O had 1 Mo at 1.74 Å and 1 Mg at 2.06 Å. At a charge of 0, with one unpaired electron and 82% of the atoms' spin on one Mo, it has 1 Mo at 2.37 Å, 1 Mg at 2.39 Å and 1 O at 2.88 Å, where O had 1 Mo at 1.74 Å, 1 Mg at 2.06 Å and 1 O at 2.86 Å. At a charge of −1, it has 1 Mg at 2.37 Å, 1 Mo at 2.57 Å and 3 O at 2.88 Å, where O had 1 Mo at 1.74 Å, 1 Mg at 2.06 Å and 3 O at 2.68 to 2.86 Å, and one Mo atom has moved 1.0 Å away from the defect's site.", "In the study in r²SCAN, the last electron at a charge of −1 is bound hardly more deeply, if at all, than one that traps itself in the perfect crystal, which gains 0.89 eV with its self-interaction avoided. So it may belong or pass to the host, and that charge may not be stable. In such a compound of Mo, HSE06's gap may be too wide as well as too narrow, and the levels' depths err with it."]}, "run_times": {"this_property": ["Our DFT code, r²SCAN single point (24 atoms, 36 k-points): 21 s on 4 vCPUs (Intel Xeon Platinum 8259CL).", "Our DFT code, HSE06 single point with band energies (24 atoms, 18 k-points, bands at 5 k-points): 87 s on 16 vCPUs (AMD EPYC).", "Our DFT code, r²SCAN single point with band energies (24 atoms, 75 k-points, bands at 4 k-points): 7 s on 16 vCPUs (AMD EPYC).", "Our DFT code, r²SCAN DFPT Γ-point phonons, permittivity and Born charges with their ground state (24 atoms, 36 k-points, further k-points of its own for the field's response): 3.5 min on 4 vCPUs (Intel Xeon Platinum 8375C).", "pydefect, finite-size charge corrections, 12 runs: 2 to 3 s each on 4 vCPUs, summing to 25 s.", "Its runs, timed or not, include those on the perfect crystal, and the semilocal search for the defect's structures."]}}